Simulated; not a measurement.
{"formula": "Tl2BeSnTe4", "space_group": "I-42m", "property": "refractive index and optical absorption", "method": {"name": "r²SCAN+rVV10 by independent particles, moved to HSE06's gap, without excitons, local fields, phonons or spin–orbit coupling", "program": "dft", "known_error": "In our tests on 54 crystals with direct gaps over 1.2 eV, it missed the refractive index measured below the gap by 3% on average, while Abbe numbers were about a quarter too high, and absorption near the edge was often only half the measured."}, "notes": ["If p, d or f levels of Tl and Te form a band edge, spin–orbit coupling mixes them, which can brighten a weak or forbidden transition, though not one that parity forbids, and can shrink the spread between polarisations.", "The onsets share the error of HSE06's gap. In our tests on 56 compounds of Tl, Pb or Bi, HSE06 without spin–orbit coupling missed the measured gap by 0.5 eV on average, and was usually too wide.", "Coordinates of k are in the reciprocal axes of the conventional cell.", "The remaining notes are on the crystal's structure and ground state.", "Without spin–orbit coupling, a narrow gap in r²SCAN+rVV10 of a compound of Sb, Te, Hg or Tl can be too wide as well as too narrow.", "With spin–orbit coupling a gap in r²SCAN+rVV10 is usually too narrow, so it needn't be nearer the real one than the gap without."], "caution": "Some of these results are doubtful; see the notes after them.", "structure": {"cell": {"a": 8.495, "c": 6.807}, "sites": [["Tl", "4c", 0, 0.5, 0], ["Be", "2a", 0, 0, 0], ["Sn", "2b", 0, 0, 0.5], ["Te", "8i", 0.1677, 0.1677, 0.222]], "relaxed_in": "r²SCAN+rVV10", "starting_structure": "a calculated one, made by putting other elements into a structure from the Materials Project or the Crystallography Open Database and relaxing it with the learned potential PET-OMat"}, "values": {"refractive_index_at_long_wavelengths": 3.46, "electronic_permittivity": 12.0, "refractive_index_at_589_nm": 4.28, "refractive_index_at_589_nm_by_polarisation": {"across c": 3.87, "along c": 5.0}, "birefringence_at_long_wavelengths": 0.252, "birefringence_at_589_nm": 1.134, "abbe_number": null, "onset_of_direct_absorption_at_1_per_μm_eV": 1.33, "onset_above_band_gap_eV": 0.38, "onset_of_direct_absorption_at_10_per_μm_eV": 1.83, "direct_absorption_at_589_nm_per_μm": 19, "efficiency_of_an_ideal_solar_cell_0.5_μm_thick_by_direct_absorption_percent": 21.3}, "ground_state": {"method": "r²SCAN+rVV10", "program": "dft", "energy_above_hull_meV_per_atom": 28, "magnetic_order": "none"}, "notes_on_the_results": {"notes": ["Every transition is moved up by 0.14 eV, which makes the least direct gap 0.95 eV, as in HSE06. That is also its band gap.", "The transition across r²SCAN+rVV10's least direct gap, at a point near k = (1, 0, 0.13), is forbidden or nearly so: its Kane energy 2|p|²/m is under 0.01 eV. The first transition at that point whose mean Kane energy is 1 eV or more lies 1.38 eV higher.", "Direct absorption that is under 1 per μm, but can still matter in a thick piece, begins at the least direct gap of 0.95 eV.", "Some polarisation reaches 1 per μm at 1.31 eV, and at 1.58 eV all of them do, a spread of 0.27 eV. By axis, it is first reached at 1.31 eV across c and 1.58 eV along c.", "Up to 8 eV, the mean ε₂, smoothed by 0.1 eV, has peaks of 14 at 2.6 eV and 17 at 4.0 eV.", "Light of 589 nm lies above the direct gap, so the index there is the real part of a complex one, which we haven't tested and which can change fast with the wavelength. The mean index doesn't rise from 656 nm to 486, where it is 4.29 and 4.17, so it has no Abbe number.", "Sunlight (AM1.5G) offers 50.8 mA/cm² above the band gap of 0.95 eV, of which a film 500 nm thick on a mirror, with no reflection at its front, absorbs 35.4. With only the radiative loss of a perfect absorber with that gap, a film's efficiency would be 21.3%.", "Spin–orbit coupling, which is left out, narrows the least direct gap by 0.19 eV, and may move the onsets by as much."]}, "run_times": {"this_property": ["HSE06 single point with band energies (8 atoms, 4×4×4 k-mesh, bands at 7 k-points): 31 s on 16 vCPUs (Intel Xeon).", "r²SCAN+rVV10 single point with independent-particle optics (8 atoms, 5×5×5 k-mesh, 97 bands, k·p interpolation between the k-points): 92 s on 4 vCPUs (Intel Xeon).", "r²SCAN+rVV10 single point with independent-particle optics (8 atoms, 5×5×5 k-mesh, 1 k-point for the optics, 14 empty bands): 52 s on 4 vCPUs (Intel Xeon).", "Together these used 18 vCPU-minutes."]}}